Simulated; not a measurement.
{"formula": "CuC6O4N8H4", "space_group": "P-1", "property": "magnetic ground state among collinear orders", "method": {"name": "r²SCAN+rVV10", "program": "dft", "known_error": "On insulators without a U in our tests, it told rightly whether a magnet has a net moment or is an antiferromagnet in 124 of 135, missed measured ordered moments by 0.4 μB on average, and gave an order to 9 of 22 that really have none. Its competing phases and elements may have used one too. Put on one zero, their energies agreed within 0.13 meV per atom in nine of ten, but about one magnetic run in fifty ended in another state."}, "notes": ["The moments are spins alone, and a site's is that within a sphere whose radius is about 0.4 of its atom's shortest bond.", "A label such as N1 counts that element's sites, in the structure's order.", "Without a U, the gap in r²SCAN+rVV10 of a compound with moments on an open d shell can be several times too narrow."], "caution": "Some of these results are doubtful; see the notes after them.", "structure": {"cell": {"a": 6.283, "b": 6.791, "c": 6.766, "alpha": 111.32, "beta": 102.53, "gamma": 104.42}, "sites": [["Cu", "1a", 0, 0, 0], ["C", "2i", 0.1714, 0.4228, 0.9679], ["C", "2i", 0.1738, 0.6256, 0.9633], ["C", "2i", 0.2136, 0.867, 0.6295], ["O", "2i", 0.3999, 0.3163, 0.5746], ["O", "2i", 0.4053, 0.169, 0.2316], ["N", "2i", 0.0018, 0.7012, 0.995], ["N", "2i", 0.1218, 0.9454, 0.7534], ["N", "2i", 0.2982, 0.7786, 0.4745], ["N", "2i", 0.4926, 0.236, 0.44], ["H", "2i", 0.3082, 0.3584, 0.939], ["H", "2i", 0.316, 0.7276, 0.9355]], "relaxed_in": "r²SCAN+rVV10", "starting_structure": "a measured one from the Crystallography Open Database"}, "values": {"magnetic_order": "antiferromagnetic", "kind_of_order_is_decided_in_this_method": true, "net_moment_μB_per_formula_unit": 0.0, "site_moments_μB": {"Cu": [0.68, -0.68], "N1": [0.06, -0.06], "N2": [0.03, -0.03]}, "list_of_orders": [{"order": "the ground state's order (spins opposed in none of the Cu–Cu pairs at 6.28 Å, none at 6.77 Å and all at 6.79 Å)", "energy_meV_per_magnetic_atom": -2.0}, {"order": "spins opposed in none of the Cu–Cu pairs at 6.28 Å, all at 6.77 Å and all at 6.79 Å", "energy_meV_per_magnetic_atom": -2.0}, {"order": "spins opposed in all of the Cu–Cu pairs at 6.28 Å, all at 6.77 Å and all at 6.79 Å", "energy_meV_per_magnetic_atom": -1.9}, {"order": "spins opposed in all of the Cu–Cu pairs at 6.28 Å, none at 6.77 Å and all at 6.79 Å", "energy_meV_per_magnetic_atom": -1.9}, {"order": "parallel spins", "energy_meV_per_magnetic_atom": 0}]}, "ground_state": {"method": "r²SCAN+rVV10", "program": "dft", "energy_above_hull_meV_per_atom": 574}, "notes_on_the_results": {"notes": ["By their coarse meshes of k-points, the list's energies can be several meV off.", "Spins are parallel out to 6.77 Å, and opposed in all of the Cu–Cu pairs at 6.79 Å and in all at 7.64 Å. The spins form alternating (010) layers, 5.9 Å apart. With its spins parallel, the net moment is 1.00 μB per formula unit, which counts the spin outside the spheres too.", "This is the lowest state found from nine collinear starts. The list's distances and energies, per Cu, are from rougher runs with fewer k-points, on the structure relaxed from parallel spins. With the two compared states relaxed and with the full k-points, this state lies 2.0 meV per Cu below parallel spins. The list leaves out further states, from 0.0 up."]}}